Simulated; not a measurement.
{"formula": "C8H12CuN6O8", "space_group": "P2_1/c", "property": "Bader charges", "method": {"name": "r²SCAN+rVV10, with Bader's analysis of the density", "program": "our DFT code", "known_error": "In our tests on over 100 crystals, our DFT code's and VASP's mean charges of an element differed by 0.01 e in the median, and by about 0.3 e at most, in perchlorates, where our DFT code's match a calculation with all the electrons."}, "notes": ["Sites are numbered by element in the order of the structure's list, and are given only where an element's atoms differ by 0.05 e or more.", "A Bader charge is not an oxidation state: in a salt it's usually smaller, and in an alloy it also counts how the atoms share the space.", "Our own script averages the atoms' charges, and gives any maximum of the density on a bond between two like atoms of a non-metal or metalloid to those atoms.", "The remaining notes are on the crystal's structure and ground state.", "Without a U, the gap in r²SCAN+rVV10 of a compound with moments on an open d shell can be several times too narrow.", "r²SCAN+rVV10 can choose the wrong magnetic order, or give one to a crystal that really has none."], "caution": "The crystal's structure or ground state is in some doubt; see the notes after the results.", "structure": {"cell": {"a": 7.215, "b": 13.98, "c": 7.082, "beta": 115.58}, "sites": [["Cu", "2a", 0, 0, 0], ["C", "4e", 0.029, 0.1967, 0.8875], ["C", "4e", 0.3133, 0.2168, 0.4331], ["C", "4e", 0.3406, 0.1194, 0.0216], ["C", "4e", 0.4362, 0.2031, 0.0082], ["O", "4e", 0.1311, 0.5759, 0.3572], ["O", "4e", 0.2452, 0.0187, 0.6012], ["O", "4e", 0.2657, 0.6316, 0.0331], ["O", "4e", 0.2905, 0.522, 0.8277], ["N", "4e", 0.1096, 0.2207, 0.3693], ["N", "4e", 0.1374, 0.1168, 0.9636], ["N", "4e", 0.2673, 0.5457, 0.9871], ["H", "4e", 0.0398, 0.6273, 0.2642], ["H", "4e", 0.1351, 0.6927, 0.6608], ["H", "4e", 0.1746, 0.5387, 0.2629], ["H", "4e", 0.3762, 0.1475, 0.4242], ["H", "4e", 0.4249, 0.0538, 0.084], ["H", "4e", 0.4, 0.7053, 0.4432]], "relaxed_in": "r²SCAN+rVV10", "starting_structure": "a measured one from the Crystallography Open Database"}, "values": {"mean_charges_e": {"Cu": 1.24, "C": 0.57, "O": -0.75, "N": -0.59, "H": 0.31}, "charges_of_unlike_sites_e": {"C1": 1.19, "C2": 0.55, "C3": 0.53, "C4": 0.03, "O1": -1.24, "O2": -0.59, "O3": -0.56, "O4": -0.59, "N1": -1.32, "N2": -1.33, "N3": 0.88, "H1": 0.64, "H2": 0.14, "H3": 0.64, "H4": 0.15, "H5": 0.13, "H6": 0.13}, "mean_basin_volumes_Å3": {"Cu": 9.3, "C": 9.3, "O": 15.2, "N": 10.7, "H": 4.1}}, "ground_state": {"method": "r²SCAN+rVV10", "program": "our DFT code", "energy_above_hull_meV_per_atom": 413, "magnetic_order": "antiferromagnetic", "kind_of_order_is_decided_in_this_method": false}, "notes_on_the_results": {"notes": ["The remaining notes are on the crystal's structure and ground state.", "Its volume ends 7% smaller than in the measured structure from which it began. The calculation leaves out thermal and zero-point expansion.", "The magnetic order is undecided, since the lowest states are too close to rank with confidence. The spins lie 7.1 Å or more apart and hardly couple, so they would be paramagnetic at all but the lowest temperatures.", "The gap depends on the order: in r²SCAN+rVV10 and on the same k-points, another state, with a net moment of 1.0 μB per formula unit, has a gap that is 0.06 eV narrower."]}, "run_times": {"this_property": ["Our DFT code, r²SCAN+rVV10 single point with Bader charges (70 atoms, 60 k-points, spin-polarised): 3.6 min on 16 vCPUs (Intel Xeon)."]}}